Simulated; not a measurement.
{"formula": "C8H7BrClNO", "space_group": "P2_1/c", "property": "effective masses", "method": {"name": "r²SCAN+rVV10 without spin–orbit coupling or phonons, as the bare bands' conductivity masses, averaged over each edge's carriers at 300 K", "program": "The DFT code and BoltzTraP2 26.3.1"}, "notes": ["A carrier's mass is the harmonic mean over directions.", "The distance to the next band is the least at one k-point, among the states within 0.1 eV of the edge.", "Values are capped at 50 mₑ. A heavier mass is only rough, and the interpolation's noise can make it far too light.", "Coordinates of k are in the reciprocal axes of the conventional cell.", "The remaining notes are on the crystal's structure and ground state.", "In a crystal of molecules, the gap in r²SCAN+rVV10 was typically 35 to 45% narrower than by G₀W₀ in our tests."], "structure": {"cell": {"a": 9.391, "b": 4.656, "c": 20.253, "beta": 105.16}, "sites": [["C", "4e", 0.0187, 0.2131, 0.3764], ["C", "4e", 0.0716, 0.1643, 0.8248], ["C", "4e", 0.0785, 0.2074, 0.9439], ["C", "4e", 0.1835, 0.5392, 0.3408], ["C", "4e", 0.1929, 0.0069, 0.9611], ["C", "4e", 0.2437, 0.6154, 0.4085], ["C", "4e", 0.2862, 0.1025, 0.0835], ["C", "4e", 0.3691, 0.5408, 0.6493], ["H", "4e", 0.0254, 0.2241, 0.7718], ["H", "4e", 0.0698, 0.5565, 0.1357], ["H", "4e", 0.037, 0.2024, 0.4844], ["H", "4e", 0.2246, 0.6409, 0.3012], ["H", "4e", 0.2773, 0.7903, 0.5383], ["H", "4e", 0.3507, 0.7713, 0.6497], ["H", "4e", 0.4864, 0.0045, 0.1577], ["O", "4e", 0.258, 0.1396, 0.5799], ["N", "4e", 0.2554, 0.5772, 0.5292], ["Br", "4e", 0.3145, 0.1203, 0.2279], ["Cl", "4e", 0.386, 0.6363, 0.9283]], "relaxed_in": "r²SCAN+rVV10", "starting_structure": "a measured one from the Crystallography Open Database"}, "values": {"electron_mass_mₑ": 3.4, "electron_masses_by_direction_mₑ": {"along b": 2.5, "at 12° from [101]": 2.8, "at 24° from a": 8.6}, "electron_density_of_states_mass_mₑ": 3.1, "effective_density_of_conduction_states_at_300_K_per_cm3": 1.4e+20, "conduction_bottom_at": "zone-boundary point k = (0.5, 0, 0)", "distance_to_the_next_conduction_band_eV": 0.0, "hole_mass_mₑ": 3.1, "hole_masses_by_direction_mₑ": {"along b": 1.2, "along a": 8.7, "normal to the ab plane": "over 50"}, "hole_density_of_states_mass_mₑ": 4.9, "effective_density_of_valence_states_at_300_K_per_cm3": 2.7e+20, "valence_top_at": "zone-boundary point k = (0, 0.5, 0)", "distance_to_the_next_valence_band_eV": 0.0}, "ground_state": {"method": "r²SCAN+rVV10", "program": "dft", "energy_above_hull_meV_per_atom": 274, "magnetic_order": "none"}, "notes_on_the_results": {"notes": ["Holes, whose edge lies at the zone-boundary point k = (0, 0.5, 0): 1.18 mₑ along b, 8.66 along a and over 920 normal to the ab plane, with a harmonic mean of 3.12. Their density-of-states mass, with all bands and valleys, is 4.90 mₑ. Two bands meet at the edge, to within 5 meV.", "The remaining notes are on the crystal's structure and ground state.", "Its volume ends 7% smaller than in the measured structure from which it began. The calculation leaves out thermal and zero-point expansion."], "on_the_method": {"known_error": "We have no test on crystals of molecules or on bands as narrow as its electrons' and holes', whose masses depend strongly on the functional, and whose real carriers often hop as small polarons."}}, "run_times": {"this_property": ["r²SCAN+rVV10 single point with band energies, 6 runs (76 atoms, 15 k-points): from 9 s (bands at 1 k-point) to 2.6 min (bands at 320 k-points) on 16 vCPUs, summing to 6.0 min.", "BoltzTraP2, band interpolation and Boltzmann transport (76 atoms, 9 bands, 357 irreducible k-points): 3 s on 4 vCPUs (AMD EPYC).", "Together these used 96 vCPU-minutes."]}}